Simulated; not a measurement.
{"formula": "Y6CuSe5", "space_group": "C2/m", "property": "relaxed structure and formation energy", "method": {"name": "r²SCAN", "program": "dft", "known_error": "On compounds other than oxides and halides in our tests, it missed measured formation enthalpies by 0.06 eV per atom and volumes by 1.6% on average. Its competing phases and elements may have used any of our builds. Put on one zero, their energies agreed within 0.13 meV per atom in nine of ten, but about one magnetic run in fifty ended in another state."}, "notes": ["A learned potential took the relaxation's first steps, and DFT finished it. No distortion of lower symmetry was looked for, except any that an order of spins or orbitals brings, so the crystal may be unstable against one.", "The hull is built from a list of measured and predicted phases of these elements, in the same method. Most of those were relaxed by a learned potential and then loosely by DFT, which in a few left the potential's cell as it was.", "In our tests the cohesive energies of 22 transition metals missed by 0.4 eV per atom on average, and a compound carries its elements' errors in proportion.", "The states at the Fermi level are averaged over about 0.1 eV.", "A label such as Y1 counts that element's sites, in the structure's order.", "The formation energy is relative to hcp Y (ferromagnetic in r²SCAN, unlike the real metal; the moments lower that metal by about 40 meV per Y atom), fcc Cu and trigonal Se.", "Our list of phases has no other structure of this formula, so none was compared."], "values": {"formation_energy_eV_per_atom": -1.765, "energy_above_hull_meV_per_atom": 0, "cohesive_energy_eV_per_atom": 5.2, "band_gap_eV": 0.0, "states_at_fermi_level_per_eV_per_atom": 0.31, "unenhanced_sommerfeld_coefficient_mJ_per_K2_per_mol_of_atoms": 0.72, "density_g_per_cm3": 5.7, "volume_Å3_per_atom": 24.08, "magnetic_order": "none", "dimensions_of_bonding": 3, "is_polar": false, "nearest_neighbours_Å": {"Y–Cu": 2.74, "Y–Se": 2.89}, "neighbours": {"Y1": "1 Cu at 2.76 Å and 5 Se (2 at 2.89, 2 at 2.94 and 1 at 3.02 Å)", "Y2": "1 Cu at 2.74 Å and 5 Se (2 at 2.89, 2 at 2.90 and 1 at 2.97 Å)", "Cu": "6 Y (4 at 2.74 and 2 at 2.76 Å) [octahedron]", "Se1": "6 Y (4 at 2.89 and 2 at 3.02 Å)", "Se2": "6 Y (2 at 2.89 and 4 at 2.90 Å)", "Se3": "6 Y (2 at 2.89, 2 at 2.94 and 2 at 2.97 Å)"}, "shortest_distances_of_other_pairs_Å": {"Y–Y": 3.88}, "lowest_mixture_of_other_formulas": [{"formula": "Y8CuSe7", "space_group": "Fm-3m", "share_of_atoms": 0.952, "formation_energy_eV_per_atom": -1.823, "structure_is_by_analogy": true}, {"formula": "YCu", "space_group": "Pnma", "share_of_atoms": 0.048, "formation_energy_eV_per_atom": -0.242, "structure_is_from": "the Materials Project"}], "energy_above_that_mixture_meV_per_atom": -18}, "structure": {"cell": {"a": 7.088, "b": 12.236, "c": 7.067, "beta": 109.45}, "sites": [["Y", "4i", 0.2361, 0, 0.759], ["Y", "8j", 0.2371, 0.1584, 0.2377], ["Cu", "2a", 0, 0, 0], ["Se", "2d", 0, 0.5, 0.5], ["Se", "4g", 0, 0.3346, 0], ["Se", "4h", 0, 0.1743, 0.5]], "relaxed_in": "r²SCAN", "before_relaxation": {"source": "a calculated one from the Alexandria database", "space_group": "C2/m", "cell": {"a": 7.093, "b": 12.273, "c": 7.085, "beta": 109.54}, "sites": [["Y", "4i", 0.2393, 0, 0.7563], ["Y", "8j", 0.2398, 0.1605, 0.2401], ["Cu", "2a", 0, 0, 0], ["Se", "2d", 0, 0.5, 0.5], ["Se", "4g", 0, 0.3348, 0], ["Se", "4h", 0, 0.1734, 0.5]]}}, "notes_on_the_results": {"notes": ["Through its 5 Se, each Y shares edges with 8 Y, and corners with 9 Y (Y–Se–Y 83 to 180°). That count leaves out Cu.", "The relaxed crystal is itself among the listed phases, one from Alexandria.", "No lower state came from starting with parallel spins."]}, "run_times": {"relaxation_and_ground_state": ["The learned potential PET-MAD, first guess at the structure, which DFT may not use (12 atoms): 11 s on 4 vCPUs (AMD EPYC).", "r²SCAN single point, 2 runs (12 atoms): 13 s (32 k-points, spin-polarised) and 14 s (5×5×5 k-mesh, light settings) on 4 vCPUs (AMD EPYC).", "r²SCAN single point, 3 runs (12 atoms): from 12 s (5×5×5 k-mesh, spin-polarised, light settings) to 15 s (288 k-points) on 16 vCPUs (AMD EPYC), summing to 39 s.", "r²SCAN relaxation (12 atoms, 135 k-points, 5 steps): 14 s on 16 vCPUs (AMD EPYC).", "r²SCAN single point with band energies (12 atoms, 180 k-points, bands at 230 k-points): 25 s on 16 vCPUs (AMD EPYC).", "Together these used 23 vCPU-minutes."]}}